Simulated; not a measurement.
{"formula": "MnThI6", "space_group": "P-31m", "property": "altermagnetism and spin splitting", "method": {"name": "r²SCAN+U+rVV10 (U = 1.7 eV on Mn)", "program": "dft", "known_error": "Its classing of a given order agreed with a second analysis for all 137 antiferromagnets in our tests, so it is as sure as the calculated order and structure."}, "notes": ["These values belong to the calculated collinear order, which may well not be the real one, and another order would have others.", "The values leave out spin–orbit coupling.", "The remaining notes are on the crystal's structure and ground state.", "In our tests on five chlorides and bromides, the gap in r²SCAN with a U was up to 1.5 eV too narrow.", "r²SCAN+U+rVV10 can choose the wrong magnetic order, or give one to a crystal that really has none."], "values": {"is_altermagnet": false, "largest_spin_moment_within_a_sphere_μB": 4.62}, "structure": {"cell": {"a": 7.32, "c": 7.281}, "sites": [["Mn", "1a", 0, 0, 0], ["Th", "1b", 0, 0, 0.5], ["I", "6k", 0.3262, 0, 0.2352]], "relaxed_in": "r²SCAN+U+rVV10 (U = 1.7 eV on Mn)", "starting_structure": "a calculated one from the Alexandria database"}, "ground_state": {"method": "r²SCAN+U+rVV10", "program": "dft", "energy_above_hull_meV_per_atom": 42, "magnetic_order": "antiferromagnetic"}, "notes_on_the_results": {"notes": ["In the calculated order, spins are opposed in all of the Mn–Mn pairs at 7.28 Å and in 2/3 at 7.32 Å. The real crystal's pattern can be another.", "It isn't an altermagnet, since a translation takes one spin's atoms to the other's, which makes the two spins' bands the same at every k-point. None of the orders that were searched is one.", "The remaining notes are on the crystal's structure and ground state.", "The spins lie 7.3 Å or more apart and hardly couple, so they would be paramagnetic at all but the lowest temperatures."]}}